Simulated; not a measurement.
{"formula": "Mg7Al3", "space_group": "C2/m", "property": "relaxed structure and formation energy", "method": {"name": "r²SCAN", "program": "dft", "known_error": "On alloys and other crystals with few anions or none in our tests, it missed measured formation enthalpies by 0.05 eV per atom and volumes by 1.5% on average. Its competing phases and elements may have used any of our builds. Put on one zero, their energies agreed within 0.13 meV per atom in nine of ten, but about one magnetic run in fifty ended in another state."}, "notes": ["A learned potential took the relaxation's first steps, and DFT finished it. No distortion of lower symmetry was looked for, except any that an order of spins or orbitals brings, so the crystal may be unstable against one.", "The hull is built from a list of measured and predicted phases of these elements, in the same method. Most of those were relaxed by a learned potential and then loosely by DFT, which in a few left the potential's cell as it was.", "The states at the Fermi level are averaged over about 0.1 eV.", "A label such as Mg1 counts that element's sites, in the structure's order.", "The formation energy is relative to hcp Mg and fcc Al.", "Our list of phases has no other structure of this formula, so none was compared."], "values": {"formation_energy_eV_per_atom": 0.016, "energy_above_hull_meV_per_atom": 30, "cohesive_energy_eV_per_atom": 2.26, "band_gap_eV": 0.0, "states_at_fermi_level_per_eV_per_atom": 0.36, "unenhanced_sommerfeld_coefficient_mJ_per_K2_per_mol_of_atoms": 0.86, "density_g_per_cm3": 2.06, "volume_Å3_per_atom": 20.28, "magnetic_order": "none", "dimensions_of_bonding": 3, "is_polar": false, "nearest_neighbours_Å": {"Mg–Al": 2.95, "Mg–Mg": 3.04}, "neighbours": {"Mg1": "8 Mg (4 at 3.04 and 4 at 3.07 Å) and 4 Al (2 at 3.08 and 2 at 3.13 Å) [cuboctahedron]", "Mg2": "5 Al (3 at 3.02, 1 at 3.06 and 1 at 3.14 Å) and 7 Mg (2 at 3.04 and 5 at 3.08 Å) [cuboctahedron]", "Mg3": "5 Al (1 at 2.95, 2 at 3.05 and 2 at 3.08 Å) and 7 Mg at 3.04 to 3.08 Å [cuboctahedron]", "Mg4": "4 Al (2 at 3.04 and 2 at 3.13 Å) and 8 Mg (2 at 3.04, 1 at 3.06 and 5 at 3.08 Å) [cuboctahedron]", "Al1": "12 Mg (4 at 3.04, 2 at 3.06 and 6 at 3.08 Å) [cuboctahedron]", "Al2": "10 Mg at 2.95 to 3.14 Å and 2 Al at 2.96 Å [cuboctahedron]"}, "lowest_mixture_of_other_formulas": [{"formula": "Mg3Al2", "space_group": "P4_132", "share_of_atoms": 0.75, "formation_energy_eV_per_atom": -0.018, "structure_is_from": "OQMD"}, {"formula": "Mg", "share_of_atoms": 0.25}], "energy_above_that_mixture_meV_per_atom": 30}, "structure": {"cell": {"a": 15.606, "b": 4.308, "c": 6.16, "beta": 101.63}, "sites": [["Mg", "2a", 0, 0, 0], ["Mg", "4i", 0.2003, 0, 0.6039], ["Mg", "4i", 0.3977, 0, 0.1968], ["Mg", "4i", 0.4018, 0, 0.6996], ["Al", "2c", 0, 0, 0.5], ["Al", "4i", 0.2046, 0, 0.0967]], "relaxed_in": "r²SCAN", "before_relaxation": {"source": "a calculated one from the Alexandria database", "space_group": "C2/m", "cell": {"a": 15.893, "b": 4.306, "c": 6.16, "beta": 101.06}, "sites": [["Mg", "2a", 0, 0, 0], ["Mg", "4i", 0.201, 0, 0.6028], ["Mg", "4i", 0.3974, 0, 0.1973], ["Mg", "4i", 0.4012, 0, 0.7009], ["Al", "2c", 0, 0, 0.5], ["Al", "4i", 0.2047, 0, 0.0964]]}}, "notes_on_the_results": {"notes": ["The relaxed crystal is itself among the listed phases, one from Alexandria.", "No moments survive from a start with parallel spins."]}, "run_times": {"relaxation_and_ground_state": ["The learned potential PET-MAD, first guess at the structure, which DFT may not use (10 atoms): 13 s on 4 vCPUs (AMD EPYC).", "r²SCAN single point, 2 runs (10 atoms): 8 s (196 k-points, light settings) and 13 s (48 k-points, spin-polarised) on 4 vCPUs (AMD EPYC).", "r²SCAN single point, 2 runs (10 atoms): 6 s (450 k-points) and 9 s (196 k-points, spin-polarised, light settings) on 16 vCPUs (AMD EPYC).", "r²SCAN relaxation, 2 runs (10 atoms, 4 steps): 7 s (200 k-points) and 14 s (450 k-points) on 16 vCPUs (AMD EPYC).", "r²SCAN single point with band energies (10 atoms, 240 k-points, bands at 339 k-points): 10 s on 16 vCPUs (AMD EPYC).", "Together these used 15 vCPU-minutes."]}}